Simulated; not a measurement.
{"formula": "IrGa3", "space_group": "P4_2/mnm", "property": "dielectric response", "method": {"name": "r²SCAN perturbation theory, at 0 K", "program": "dft", "known_error": "In our tests against measurements, in r²SCAN, electronic permittivities were typically 5% off (81 crystals)."}, "notes": ["The remaining notes are on the crystal's structure and ground state.", "In an intermetallic compound, boride, carbide or silicide of a transition metal, the gap in r²SCAN can be too wide as well as too narrow.", "With spin–orbit coupling a gap in r²SCAN is usually too narrow, so it needn't be nearer the real one than the gap without."], "caution": "Some of these results are doubtful; see the notes after them.", "structure": {"cell": {"a": 6.519, "c": 6.61}, "sites": [["Ir", "4f", 0.1603, 0.1603, 0], ["Ga", "4c", 0, 0.5, 0], ["Ga", "8j", 0.3623, 0.3623, 0.2414]], "relaxed_in": "r²SCAN", "starting_structure": "a calculated one from the Materials Project"}, "values": {"static_permittivity": null, "electronic_permittivity": null, "ionic_permittivity": null, "refractive_index": null, "principal_refractive_indices": null, "birefringence": null, "reflectance_below_the_gap": null, "electronic_polarisability_Å3_per_formula_unit": null, "static_permittivity_tensor": null, "electronic_permittivity_tensor": null, "born_charges_e": null, "infrared_active_frequencies_cm-1": null, "permittivity_that_each_adds": null, "other_optical_frequencies_cm-1": null, "highest_polar_longitudinal_frequency_cm-1": null}, "ground_state": {"method": "r²SCAN", "program": "dft", "energy_above_hull_meV_per_atom": 31, "magnetic_order": "none"}, "notes_on_the_results": {"notes": ["The numbers that follow are only as calculated, and are too unsure to count as results. In r²SCAN the least direct gap is only 0.19 eV, under our limit of 0.3 eV, below which the response to a field may not be converged.", "Electronic permittivity ε∞, with the ions held: 28.83 in the plane of a and b and 40.10 along c, with a mean of 32.59. Well below the gap and above the vibrations, the mean gives a refractive index of 5.708, and the birefringence is 0.963, with the higher index for a field along c. The least direct gap is only 0.19 eV in r²SCAN, whose gaps are usually too narrow, so the electronic permittivity and the figures that follow from it may be too large. In our tests r²SCAN's ε∞ was 7% above measurement in GaAs, but 29% in Cu₂O, whose band edge has d states.", "Born charges in e, as means over directions: Ir −8.10 (principal values −10.88, −9.41 and −4.02), Ga1 +3.34 (principal values +2.44, +3.26 and +4.31), Ga2 +2.38 (principal values +1.85, +1.90 and +3.40).", "The static permittivity is too unsure to count as a result. A vibration at Γ is imaginary, at 27i cm⁻¹, so in r²SCAN the crystal would distort, unless zero-point motion or heat holds it. The ions' response holds only at a minimum. Moving the atoms along the vibration at 27i cm⁻¹ would lower the space group to P2_1/c or C2/m, or further, depending on how its components are combined. As calculated, the static permittivity would be 79.7 in the plane of a and b and 190 along c, with a mean of 117.", "Optical vibrations at Γ, without the longitudinal shift, run from 27i to 304 cm⁻¹, and number 45. The lowest optical vibration's kinetic energy is 100% Ga, and the highest one's 99% Ga. With the field that a long polar wave brings, the polar vibrations reach 302 cm⁻¹ at most, so the highest frequency is still the 304 of one that isn't polar.", "By site, the lowest vibration's kinetic energy is 100% Ga2.", "Spin–orbit coupling closes the gap in r²SCAN, so these values, which leave it out, may be far off.", "The remaining notes are on the crystal's structure and ground state.", "Another structure of this formula, one built by analogy with a form of IrIn₃, in space group Pnma, lies 23 meV per atom below the crystal."]}, "run_times": {"this_property": ["r²SCAN DFPT Γ-point phonons, permittivity and Born charges with their ground state (16 atoms, 128 k-points, further k-points of its own for the field's response): 3.6 min on 16 vCPUs (AMD EPYC).", "r²SCAN DFPT Γ-point phonons with their ground state (16 atoms, 588 k-points): 5.5 min on 16 vCPUs (AMD EPYC).", "Together these used 2.4 vCPU-hours."]}}